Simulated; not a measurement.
{"formula": "Ba4CoI2O12", "space_group": "R-3m", "property": "magnetic ordering temperature, exchange couplings and magnons", "method": {"name": "r²SCAN fit to collinear orders' energies, with a classical Monte Carlo", "program": "The DFT code and UppASD 6.0.2", "known_error": "On insulators in our tests, it came within a quarter of the measured ordering temperature for 8 of 17, and was mostly too high."}, "notes": ["These values belong to the calculated collinear order, which may well not be the real one, and another order would have others.", "The couplings are from the energies of collinear orders, with the relaxed crystal held. 6 runs were made, in cells of up to 38 atoms. The k-meshes have 16 points.", "The model leaves out anisotropy, which can hold a collinear order against a small gain.", "The Curie–Weiss temperature is much rougher than an ordering temperature, and can have the wrong sign where couplings compete.", "A coupling's neighbours are the number of such pairs that an atom of its first site has, on average.", "With the same couplings, quantum spins S would have mean-field and Curie–Weiss temperatures (S + 1)/S times as large as these classical ones.", "The values leave out spin–orbit coupling.", "The remaining notes are on the crystal's structure and ground state.", "r²SCAN can choose the wrong magnetic order, or give one to a crystal that really has none."], "caution": "Some of these results are doubtful; see the notes after them.", "structure": {"cell": {"a": 5.737, "c": 28.272}, "sites": [["Ba", "6c", 0, 0, 0.1336], ["Ba", "6c", 0, 0, 0.2906], ["Co", "3a", 0, 0, 0], ["I", "6c", 0, 0, 0.417], ["O", "18h", 0.1572, 0.8428, 0.6236], ["O", "18h", 0.1578, 0.8422, 0.4521]], "relaxed_in": "r²SCAN", "starting_structure": "a calculated one from the Open Quantum Materials Database"}, "values": {"neel_temperature_K": null, "mean_field_temperature_K": null, "curie_weiss_temperature_K": -116, "model_keeps_the_order": false, "magnon_bandwidth_meV": null, "mean_spins_with_what_they_induce_μB": {"Co": 3.0}, "chief_couplings": [{"pair": "Co–Co", "distance_Å": 5.74, "neighbours": 6, "spins": "67% opposed", "J_meV": -4.99}]}, "ground_state": {"method": "r²SCAN", "program": "dft", "energy_above_hull_meV_per_atom": 48, "magnetic_order": "antiferromagnetic"}, "notes_on_the_results": {"notes": ["They are fitted to E = −Σ J e·e over pairs of unit vectors, so a positive J favours parallel spins. There are 2 couplings, out to 10.0 Å, which take in those of longer bonds. Of the couplings, 1 is too small to tell from none, and taken as none. The fit misses the energies by 0.02 meV per spin, where those energies span 20 meV per spin.", "All of one atom's couplings add up to: Co +9.98 meV. In such a sum each counts as positive where it favours this order. In the model, parallel spins lie 20 meV per spin above this order, with the structure held.", "Cooled in UppASD, the model ends in a spiral or canted state, 2.5 meV per spin below this order. That gain is 33.3% of the cooled state's energy. In that state the Co–Co pairs at 5.74 Å that are parallel in this order have a mean cosine of −0.50, and the Co–Co pairs at 5.74 Å that are opposed in this order have a mean cosine of −0.50.", "In a classical Monte Carlo (UppASD) the cooled state orders at 18 K, against 58 K in mean field. Since that state isn't the collinear order that was calculated, neither of its temperatures is given as a value. In one direction its order has next to no stiffness, since its layers or chains are hardly coupled or since couplings cancel, and a lone layer or chain of such spins never quite orders. So the Monte Carlo's figure is only an estimate: the temperature at which the order spreads across the finite sample that was simulated, or across one of its layers. Whether and where the real crystal orders would depend on its anisotropy and on quantum fluctuations, which are left out.", "The remaining notes are on the crystal's structure and ground state.", "Without a U, the gap in r²SCAN of a compound with moments on an open d shell can be several times too narrow."]}, "run_times": {"this_property": ["r²SCAN single point, 4 runs (38 atoms, 16 k-points, spin-polarised): 16 to 24 s each on 16 vCPUs (Intel Xeon), summing to 78 s.", "r²SCAN single point, 2 runs (38 atoms, 16 k-points, spin-polarised): 34 to 35 s each on 4 vCPUs (Intel Xeon).", "UppASD, classical Heisenberg Monte Carlo temperature scan with the model's ground state (2 spins and 6 couplings per cell, supercells of some thousands of spins): 49 s on 16 vCPUs (AMD EPYC).", "Together these used 38 vCPU-minutes."]}}